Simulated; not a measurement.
{"series": "on α-cristobalite SiO₂(101) with 4.9 single silanols per nm²: first Mn(iPr-amd)₂ binds at O–H and loses iPr-amd as HiPr-amd; and in this step HY replaces the grafted group's iPr-amd with Y, releasing HiPr-amd", "what_changes": "the molecule HY", "about": "These values are gathered from the members' own records, and the series may have further members that aren't given here. A pair of members is compared in the methods that have both. The methods disagree on it if two put it in opposite orders, each by more than any stated margin, and it's otherwise too close to tell if one is within that margin. Signs are counted likewise. A percentage is null where the mean size is within the margin. Agreement between methods doesn't show that they're right.", "quantities": [{"quantity": "the barrier from the lowest earlier minimum on the surface to the saddle, in eV", "methods_and_checks": ["Plane-wave PAW DFT on slabs in the DFT code, with no zero-point terms. A learned potential proposed the structures, r²SCAN+rVV10 converged them, and any other method is a single point on those. This sort of step missed our check against measurements. Against 4 measured apparent activation energies, of silanes with silica's OH and of water with Al–CH₃, with zero-point terms added, r²SCAN+rVV10 was off by 0.27 eV on average (31% of their mean size), and too low in 2. On the same structures the error was 0.26 eV (30%) in HSE06-D3(BJ), 0.28 eV (33%) in rev-vdW-DF2, 0.48 eV (56%) in RPBE. Of 5 differences over 0.3 eV between those cases, r²SCAN+rVV10 had the right sign in 3, and was off by 0.45 eV (55%) on average. One reference was measured in supercritical CO₂, and one is our slope through two measured rates. No barrier of a metal precursor, or on a nitride, was checked. As a rough test of energies, one molecule's ligand exchanges in r²SCAN+rVV10 released this share of a whole cycle's measured heat, which includes the film's condensation: 72% for Al₂O₃. RPBE has no dispersion term, so can put a state that dispersion binds, as it does a large adsorbed molecule, far too high. The methods' agreement is therefore also counted without it."], "members": [{"member": "HCOOH", "note": "A path with no barrier was found."}, {"member": "H₂", "note": "Its own record lists a doubt.", "r²SCAN+rVV10": 1.04, "HSE06-D3(BJ)": 1.03, "rev-vdW-DF2": 0.95, "RPBE": 0.92, "ωB97M-V": 1.2}, {"member": "H₂O", "note": "Its value was withheld."}, {"member": "H₂S", "note": "Its own record lists a doubt.", "r²SCAN+rVV10": 0.18, "HSE06-D3(BJ)": 0.22, "rev-vdW-DF2": 0.22, "RPBE": 0.32, "ωB97M-V": 0.27}, {"member": "NH₃", "note": "Its own record lists a doubt.", "r²SCAN+rVV10": 0.9, "HSE06-D3(BJ)": 0.95, "rev-vdW-DF2": 0.86, "RPBE": 0.97, "ωB97M-V": 1.01}, {"member": "N₂H₄", "note": "Its own record lists a doubt.", "r²SCAN+rVV10": 0.7, "HSE06-D3(BJ)": 0.77, "rev-vdW-DF2": 0.62, "RPBE": 0.42, "ωB97M-V": 0.87}], "agreement": {"margin": 0.03, "all methods but RPBE": {"on_each_member's_sign": {"agree": 4, "disagree": 0}, "on_each_pair's_order": {"agree": 6, "disagree": 0}}, "all methods": {"on_each_member's_sign": {"agree": 4, "disagree": 0}, "on_each_pair's_order": {"agree": 5, "disagree": 1}}, "HSE06-D3(BJ) against r²SCAN+rVV10": {"on_each_member's_sign": {"agree": 4, "disagree": 0}, "on_each_pair's_order": {"agree": 6, "disagree": 0}, "mean_difference": 0.0375, "mean_absolute_difference_as_percent_of_the_mean_size": 6.0, "mean_absolute_difference_in_changes_between_members_as_percent_of_their_mean_size": 9.0}, "rev-vdW-DF2 against r²SCAN+rVV10": {"on_each_member's_sign": {"agree": 4, "disagree": 0}, "on_each_pair's_order": {"agree": 6, "disagree": 0}, "mean_difference": -0.0425, "mean_absolute_difference_as_percent_of_the_mean_size": 8.9, "mean_absolute_difference_in_changes_between_members_as_percent_of_their_mean_size": 15.5}, "ωB97M-V against r²SCAN+rVV10": {"on_each_member's_sign": {"agree": 4, "disagree": 0}, "on_each_pair's_order": {"agree": 6, "disagree": 0}, "mean_difference": 0.133, "mean_absolute_difference_as_percent_of_the_mean_size": 18.8, "mean_absolute_difference_in_changes_between_members_as_percent_of_their_mean_size": 10.4}, "RPBE against r²SCAN+rVV10": {"on_each_member's_sign": {"agree": 4, "disagree": 0}, "on_each_pair's_order": {"agree": 5, "disagree": 1}, "mean_difference": -0.0475, "mean_absolute_difference_as_percent_of_the_mean_size": 21.6, "mean_absolute_difference_in_changes_between_members_as_percent_of_their_mean_size": 52.2}}}, {"quantity": "the largest rise on the whole way from the reactants to the products, any desorption included, in eV", "methods_and_checks": ["Plane-wave PAW DFT on slabs in the DFT code, with no zero-point terms. A learned potential proposed the structures, r²SCAN+rVV10 converged them, and any other method is a single point on those. This sort of step missed our check against measurements. Against 4 measured apparent activation energies, of silanes with silica's OH and of water with Al–CH₃, with zero-point terms added, r²SCAN+rVV10 was off by 0.27 eV on average (31% of their mean size), and too low in 2. On the same structures the error was 0.26 eV (30%) in HSE06-D3(BJ), 0.28 eV (33%) in rev-vdW-DF2, 0.48 eV (56%) in RPBE. Of 5 differences over 0.3 eV between those cases, r²SCAN+rVV10 had the right sign in 3, and was off by 0.45 eV (55%) on average. One reference was measured in supercritical CO₂, and one is our slope through two measured rates. No barrier of a metal precursor, or on a nitride, was checked. As a rough test of energies, one molecule's ligand exchanges in r²SCAN+rVV10 released this share of a whole cycle's measured heat, which includes the film's condensation: 72% for Al₂O₃. RPBE has no dispersion term, so can put a state that dispersion binds, as it does a large adsorbed molecule, far too high. The methods' agreement is therefore also counted without it."], "members": [{"member": "HCOOH", "note": "A path with no barrier was found. The rise from the adsorbed complex is unknown."}, {"member": "H₂", "note": "Its own record lists a doubt.", "r²SCAN+rVV10": 1.6, "HSE06-D3(BJ)": 1.55, "rev-vdW-DF2": 1.51, "RPBE": 0.96, "ωB97M-V": 1.57}, {"member": "H₂O", "note": "Its value was withheld."}, {"member": "H₂S", "note": "Its own record lists a doubt.", "r²SCAN+rVV10": 1.89, "HSE06-D3(BJ)": 1.91, "rev-vdW-DF2": 1.72, "RPBE": 0.44, "ωB97M-V": 1.88}, {"member": "NH₃", "note": "Its own record lists a doubt.", "r²SCAN+rVV10": 0.9, "HSE06-D3(BJ)": 0.95, "rev-vdW-DF2": 0.86, "RPBE": 0.97, "ωB97M-V": 1.01}, {"member": "N₂H₄", "note": "Its own record lists a doubt.", "r²SCAN+rVV10": 1.96, "HSE06-D3(BJ)": 2.0, "rev-vdW-DF2": 1.77, "RPBE": 0.64, "ωB97M-V": 2.0}], "agreement": {"margin": 0.03, "all methods but RPBE": {"on_each_member's_sign": {"agree": 4, "disagree": 0}, "on_each_pair's_order": {"agree": 6, "disagree": 0}}, "all methods": {"on_each_member's_sign": {"agree": 4, "disagree": 0}, "on_each_pair's_order": {"agree": 1, "disagree": 4, "too_close_to_tell": 1}}, "HSE06-D3(BJ) against r²SCAN+rVV10": {"on_each_member's_sign": {"agree": 4, "disagree": 0}, "on_each_pair's_order": {"agree": 6, "disagree": 0}, "mean_difference": 0.015, "mean_absolute_difference_as_percent_of_the_mean_size": 2.5, "mean_absolute_difference_in_changes_between_members_as_percent_of_their_mean_size": 9.2}, "rev-vdW-DF2 against r²SCAN+rVV10": {"on_each_member's_sign": {"agree": 4, "disagree": 0}, "on_each_pair's_order": {"agree": 6, "disagree": 0}, "mean_difference": -0.122, "mean_absolute_difference_as_percent_of_the_mean_size": 7.7, "mean_absolute_difference_in_changes_between_members_as_percent_of_their_mean_size": 15.3}, "ωB97M-V against r²SCAN+rVV10": {"on_each_member's_sign": {"agree": 4, "disagree": 0}, "on_each_pair's_order": {"agree": 6, "disagree": 0}, "mean_difference": 0.0275, "mean_absolute_difference_as_percent_of_the_mean_size": 3.0, "mean_absolute_difference_in_changes_between_members_as_percent_of_their_mean_size": 13.5}, "RPBE against r²SCAN+rVV10": {"on_each_member's_sign": {"agree": 4, "disagree": 0}, "on_each_pair's_order": {"agree": 1, "disagree": 4, "too_close_to_tell": 1}, "mean_difference": -0.835, "mean_absolute_difference_as_percent_of_the_mean_size": 54.8, "mean_absolute_difference_in_changes_between_members_as_percent_of_their_mean_size": 151.0}}}, {"quantity": "the saddle's energy from the gas, in eV", "methods_and_checks": ["Plane-wave PAW DFT on slabs in the DFT code, with no zero-point terms. A learned potential proposed the structures, r²SCAN+rVV10 converged them, and any other method is a single point on those. This sort of step missed our check against measurements. Against 4 measured apparent activation energies, of silanes with silica's OH and of water with Al–CH₃, with zero-point terms added, r²SCAN+rVV10 was off by 0.27 eV on average (31% of their mean size), and too low in 2. On the same structures the error was 0.26 eV (30%) in HSE06-D3(BJ), 0.28 eV (33%) in rev-vdW-DF2, 0.48 eV (56%) in RPBE. Of 5 differences over 0.3 eV between those cases, r²SCAN+rVV10 had the right sign in 3, and was off by 0.45 eV (55%) on average. One reference was measured in supercritical CO₂, and one is our slope through two measured rates. No barrier of a metal precursor, or on a nitride, was checked. As a rough test of energies, one molecule's ligand exchanges in r²SCAN+rVV10 released this share of a whole cycle's measured heat, which includes the film's condensation: 72% for Al₂O₃. RPBE has no dispersion term, so can put a state that dispersion binds, as it does a large adsorbed molecule, far too high. The methods' agreement is therefore also counted without it."], "members": [{"member": "HCOOH", "note": "A path with no barrier was found."}, {"member": "H₂", "note": "Its own record lists a doubt.", "r²SCAN+rVV10": 0.96, "HSE06-D3(BJ)": 0.93, "rev-vdW-DF2": 0.9, "RPBE": 0.96, "ωB97M-V": 1.09}, {"member": "H₂O", "note": "Its value was withheld."}, {"member": "H₂S", "note": "Its own record lists a doubt.", "r²SCAN+rVV10": -0.28, "HSE06-D3(BJ)": -0.25, "rev-vdW-DF2": -0.21, "RPBE": 0.22, "ωB97M-V": -0.14}, {"member": "NH₃", "note": "Its own record lists a doubt.", "r²SCAN+rVV10": 0.03, "HSE06-D3(BJ)": 0.09, "rev-vdW-DF2": 0.03, "RPBE": 0.43, "ωB97M-V": 0.14}, {"member": "N₂H₄", "note": "Its own record lists a doubt.", "r²SCAN+rVV10": -0.48, "HSE06-D3(BJ)": -0.37, "rev-vdW-DF2": -0.47, "RPBE": -0.14, "ωB97M-V": -0.26}], "agreement": {"margin": 0.03, "all methods but RPBE": {"on_each_member's_sign": {"agree": 3, "disagree": 0, "too_close_to_tell": 1}, "on_each_pair's_order": {"agree": 6, "disagree": 0}}, "all methods": {"on_each_member's_sign": {"agree": 2, "disagree": 1, "too_close_to_tell": 1}, "on_each_pair's_order": {"agree": 6, "disagree": 0}}, "HSE06-D3(BJ) against r²SCAN+rVV10": {"on_each_member's_sign": {"agree": 3, "disagree": 0, "too_close_to_tell": 1}, "on_each_pair's_order": {"agree": 6, "disagree": 0}, "mean_difference": 0.0425, "mean_absolute_difference_as_percent_of_the_mean_size": 13.1, "mean_absolute_difference_in_changes_between_members_as_percent_of_their_mean_size": 9.7}, "rev-vdW-DF2 against r²SCAN+rVV10": {"on_each_member's_sign": {"agree": 3, "disagree": 0, "too_close_to_tell": 1}, "on_each_pair's_order": {"agree": 6, "disagree": 0}, "mean_difference": 0.005, "mean_absolute_difference_as_percent_of_the_mean_size": 8.0, "mean_absolute_difference_in_changes_between_members_as_percent_of_their_mean_size": 8.6}, "ωB97M-V against r²SCAN+rVV10": {"on_each_member's_sign": {"agree": 3, "disagree": 0, "too_close_to_tell": 1}, "on_each_pair's_order": {"agree": 6, "disagree": 0}, "mean_difference": 0.15, "mean_absolute_difference_as_percent_of_the_mean_size": 34.3, "mean_absolute_difference_in_changes_between_members_as_percent_of_their_mean_size": 7.3}, "RPBE against r²SCAN+rVV10": {"on_each_member's_sign": {"agree": 2, "disagree": 1, "too_close_to_tell": 1}, "on_each_pair's_order": {"agree": 6, "disagree": 0}, "mean_difference": 0.31, "mean_absolute_difference_as_percent_of_the_mean_size": 70.9, "mean_absolute_difference_in_changes_between_members_as_percent_of_their_mean_size": 33.7}}}, {"quantity": "the adsorption energy, in eV", "methods_and_checks": ["Plane-wave PAW DFT on slabs in the DFT code, with no zero-point terms. A learned potential proposed the structures, r²SCAN+rVV10 converged them, and any other method is a single point on those. This sort of step missed our check against measurements. Against 4 measured apparent activation energies, of silanes with silica's OH and of water with Al–CH₃, with zero-point terms added, r²SCAN+rVV10 was off by 0.27 eV on average (31% of their mean size), and too low in 2. On the same structures the error was 0.26 eV (30%) in HSE06-D3(BJ), 0.28 eV (33%) in rev-vdW-DF2, 0.48 eV (56%) in RPBE. Of 5 differences over 0.3 eV between those cases, r²SCAN+rVV10 had the right sign in 3, and was off by 0.45 eV (55%) on average. One reference was measured in supercritical CO₂, and one is our slope through two measured rates. No barrier of a metal precursor, or on a nitride, was checked. As a rough test of energies, one molecule's ligand exchanges in r²SCAN+rVV10 released this share of a whole cycle's measured heat, which includes the film's condensation: 72% for Al₂O₃. RPBE has no dispersion term, so can put a state that dispersion binds, as it does a large adsorbed molecule, far too high. The methods' agreement is therefore also counted without it."], "members": [{"member": "HCOOH", "r²SCAN+rVV10": -0.78, "HSE06-D3(BJ)": -0.67, "rev-vdW-DF2": -0.6, "RPBE": -0.12, "ωB97M-V": -0.74}, {"member": "H₂", "note": "Its own record lists a doubt.", "r²SCAN+rVV10": -0.08, "HSE06-D3(BJ)": -0.1, "rev-vdW-DF2": -0.05, "RPBE": 0.04, "ωB97M-V": -0.1}, {"member": "H₂O", "note": "Its own record lists a doubt.", "r²SCAN+rVV10": -0.85, "HSE06-D3(BJ)": -0.78, "rev-vdW-DF2": -0.78, "RPBE": -0.34, "ωB97M-V": -0.76}, {"member": "H₂S", "note": "Its own record lists a doubt.", "r²SCAN+rVV10": -0.46, "HSE06-D3(BJ)": -0.47, "rev-vdW-DF2": -0.43, "RPBE": -0.11, "ωB97M-V": -0.42}, {"member": "NH₃", "note": "Its own record lists a doubt.", "r²SCAN+rVV10": -0.88, "HSE06-D3(BJ)": -0.85, "rev-vdW-DF2": -0.83, "RPBE": -0.54, "ωB97M-V": -0.87}, {"member": "N₂H₄", "note": "Its own record lists a doubt.", "r²SCAN+rVV10": -1.18, "HSE06-D3(BJ)": -1.15, "rev-vdW-DF2": -1.09, "RPBE": -0.56, "ωB97M-V": -1.12}], "agreement": {"margin": 0.03, "all methods but RPBE": {"on_each_member's_sign": {"agree": 6, "disagree": 0}, "on_each_pair's_order": {"agree": 13, "disagree": 0, "too_close_to_tell": 2}}, "all methods": {"on_each_member's_sign": {"agree": 5, "disagree": 1}, "on_each_pair's_order": {"agree": 11, "disagree": 0, "too_close_to_tell": 4}}, "HSE06-D3(BJ) against r²SCAN+rVV10": {"on_each_member's_sign": {"agree": 6, "disagree": 0}, "on_each_pair's_order": {"agree": 14, "disagree": 0, "too_close_to_tell": 1}, "mean_difference": 0.035, "mean_absolute_difference_as_percent_of_the_mean_size": 6.4, "mean_absolute_difference_in_changes_between_members_as_percent_of_their_mean_size": 13.0}, "rev-vdW-DF2 against r²SCAN+rVV10": {"on_each_member's_sign": {"agree": 6, "disagree": 0}, "on_each_pair's_order": {"agree": 14, "disagree": 0, "too_close_to_tell": 1}, "mean_difference": 0.075, "mean_absolute_difference_as_percent_of_the_mean_size": 10.6, "mean_absolute_difference_in_changes_between_members_as_percent_of_their_mean_size": 13.9}, "ωB97M-V against r²SCAN+rVV10": {"on_each_member's_sign": {"agree": 6, "disagree": 0}, "on_each_pair's_order": {"agree": 13, "disagree": 0, "too_close_to_tell": 2}, "mean_difference": 0.0367, "mean_absolute_difference_as_percent_of_the_mean_size": 6.1, "mean_absolute_difference_in_changes_between_members_as_percent_of_their_mean_size": 10.2}, "RPBE against r²SCAN+rVV10": {"on_each_member's_sign": {"agree": 5, "disagree": 1}, "on_each_pair's_order": {"agree": 12, "disagree": 0, "too_close_to_tell": 3}, "mean_difference": 0.433, "mean_absolute_difference_as_percent_of_the_mean_size": 61.5, "mean_absolute_difference_in_changes_between_members_as_percent_of_their_mean_size": 54.2}}}, {"quantity": "the reaction energy, in eV", "methods_and_checks": ["Plane-wave PAW DFT on slabs in the DFT code, with no zero-point terms. A learned potential proposed the structures, r²SCAN+rVV10 converged them, and any other method is a single point on those. This sort of step missed our check against measurements. Against 4 measured apparent activation energies, of silanes with silica's OH and of water with Al–CH₃, with zero-point terms added, r²SCAN+rVV10 was off by 0.27 eV on average (31% of their mean size), and too low in 2. On the same structures the error was 0.26 eV (30%) in HSE06-D3(BJ), 0.28 eV (33%) in rev-vdW-DF2, 0.48 eV (56%) in RPBE. Of 5 differences over 0.3 eV between those cases, r²SCAN+rVV10 had the right sign in 3, and was off by 0.45 eV (55%) on average. One reference was measured in supercritical CO₂, and one is our slope through two measured rates. No barrier of a metal precursor, or on a nitride, was checked. As a rough test of energies, one molecule's ligand exchanges in r²SCAN+rVV10 released this share of a whole cycle's measured heat, which includes the film's condensation: 72% for Al₂O₃. RPBE has no dispersion term, so can put a state that dispersion binds, as it does a large adsorbed molecule, far too high. The methods' agreement is therefore also counted without it."], "members": [{"member": "HCOOH", "note": "In RPBE another of its products lies lower.", "r²SCAN+rVV10": -0.21, "HSE06-D3(BJ)": -0.14, "rev-vdW-DF2": -0.13, "RPBE": -0.65, "ωB97M-V": -0.2}, {"member": "H₂", "note": "Its own record lists a doubt.", "r²SCAN+rVV10": 1.52, "HSE06-D3(BJ)": 1.45, "rev-vdW-DF2": 1.46, "RPBE": 0.55, "ωB97M-V": 1.46}, {"member": "H₂O", "note": "Its own record lists a doubt.", "r²SCAN+rVV10": 0.5, "HSE06-D3(BJ)": 0.58, "rev-vdW-DF2": 0.42, "RPBE": -0.26, "ωB97M-V": 0.55}, {"member": "H₂S", "note": "Its own record lists a doubt.", "r²SCAN+rVV10": 0.2, "HSE06-D3(BJ)": 0.15, "rev-vdW-DF2": 0.15, "RPBE": -0.57, "ωB97M-V": 0.22}, {"member": "NH₃", "note": "Its own record lists a doubt.", "r²SCAN+rVV10": 0.91, "HSE06-D3(BJ)": 0.95, "rev-vdW-DF2": 0.79, "RPBE": 0.15, "ωB97M-V": 0.99}, {"member": "N₂H₄", "note": "Its own record lists a doubt.", "r²SCAN+rVV10": 0.77, "HSE06-D3(BJ)": 0.85, "rev-vdW-DF2": 0.67, "RPBE": 0.08, "ωB97M-V": 0.87}], "agreement": {"margin": 0.03, "all methods but RPBE": {"on_each_member's_sign": {"agree": 6, "disagree": 0}, "on_each_pair's_order": {"agree": 15, "disagree": 0}}, "all methods": {"on_each_member's_sign": {"agree": 4, "disagree": 2}, "on_each_pair's_order": {"agree": 15, "disagree": 0}}, "HSE06-D3(BJ) against r²SCAN+rVV10": {"on_each_member's_sign": {"agree": 6, "disagree": 0}, "on_each_pair's_order": {"agree": 15, "disagree": 0}, "mean_difference": 0.025, "mean_absolute_difference_as_percent_of_the_mean_size": 9.5, "mean_absolute_difference_in_changes_between_members_as_percent_of_their_mean_size": 10.6}, "rev-vdW-DF2 against r²SCAN+rVV10": {"on_each_member's_sign": {"agree": 6, "disagree": 0}, "on_each_pair's_order": {"agree": 15, "disagree": 0}, "mean_difference": -0.055, "mean_absolute_difference_as_percent_of_the_mean_size": 11.9, "mean_absolute_difference_in_changes_between_members_as_percent_of_their_mean_size": 10.6}, "ωB97M-V against r²SCAN+rVV10": {"on_each_member's_sign": {"agree": 6, "disagree": 0}, "on_each_pair's_order": {"agree": 15, "disagree": 0}, "mean_difference": 0.0333, "mean_absolute_difference_as_percent_of_the_mean_size": 7.8, "mean_absolute_difference_in_changes_between_members_as_percent_of_their_mean_size": 9.4}, "RPBE against r²SCAN+rVV10": {"on_each_member's_sign": {"agree": 4, "disagree": 2}, "on_each_pair's_order": {"agree": 15, "disagree": 0}, "mean_difference": -0.732, "mean_absolute_difference_as_percent_of_the_mean_size": 106.8, "mean_absolute_difference_in_changes_between_members_as_percent_of_their_mean_size": 26.2}}}]}